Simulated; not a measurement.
{"formula": "Ca3SbN", "space_group": "Pm-3m", "property": "spin–orbit splittings at the band edges", "method": {"name": "r²SCAN with spin–orbit coupling", "program": "dft", "known_error": "In our tests on 11 semiconductors with no atom heavier than tellurium, r²SCAN's split-off energies were typically 5% under the measured ones (in Carrier and Wei, arXiv:cond-mat/0403409), while its gaps are usually too narrow, and its spin splittings have had only one test against measurement (Sakano et al., arXiv:1205.3005)."}, "notes": ["The bands, and so the gap, were made self-consistent with spin–orbit coupling, with no atom moved.", "The crystal has an inversion, which with time reversal keeps every level twofold, so no band's spins are split.", "The remaining notes are on the crystal's structure and ground state.", "With spin–orbit coupling a gap in r²SCAN is usually too narrow, so it needn't be nearer the real one than the gap without."], "caution": "The crystal's structure or ground state is in some doubt; see the notes after the results.", "structure": {"cell": {"a": 4.846}, "sites": [["Ca", "3c", 0, 0.5, 0.5], ["Sb", "1a", 0, 0, 0], ["N", "1b", 0.5, 0.5, 0.5]], "relaxed_in": "r²SCAN", "starting_structure": "a calculated one from the Materials Project"}, "values": {"r²SCAN_gap_without_the_coupling_eV": 0.74, "r²SCAN_gap_with_the_coupling_eV": 0.64, "valence_top_at": "Γ", "conduction_bottom_at": "Γ", "valence_split_off_energy_eV": 0.29, "valence_spin_splitting_meV": 0, "valence_spin_splitting_coefficient_α_eV_Å": 0, "conduction_spin_splitting_meV": 0, "conduction_spin_splitting_coefficient_α_eV_Å": 0}, "ground_state": {"method": "r²SCAN", "program": "dft", "energy_above_hull_meV_per_atom": 0, "magnetic_order": "none"}, "notes_on_the_results": {"notes": ["Without the coupling, the valence edge at Γ is a threefold level. With it, the edge there is fourfold, counting spins, and a twofold level lies 286 meV lower, which is the split-off energy.", "Without the coupling, the conduction edge isn't a threefold level that lies clear of the other bands, so it gets no split-off energy.", "The remaining notes are on the crystal's structure and ground state.", "Learned potentials relaxed some other structures of this formula and put them higher, and DFT didn't calculate them, so one may still be lower.", "Without spin–orbit coupling, a narrow gap in r²SCAN of a compound of Sb, Te, Hg or Tl can be too wide as well as too narrow."]}, "run_times": {"this_property": ["r²SCAN+SOC single point with band energies (5 atoms, 128 k-points, with a search for the band edges over many further k-points): 7 s on 16 vCPUs (AMD EPYC)."]}}